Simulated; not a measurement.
{"formula": "Tl3CaCu2F9", "space_group": "C2", "property": "Bader charges", "method": {"name": "r²SCAN+U (U = 3 eV on Cu), with Bader's analysis of the density", "program": "our DFT code", "known_error": "In our tests on over 100 crystals, our DFT code's and VASP's mean charges of an element differed by 0.01 e in the median, and by about 0.3 e at most, in perchlorates, where our DFT code's match a calculation with all the electrons."}, "notes": ["Sites are numbered by element in the order of the structure's list, and are given only where an element's atoms differ by 0.05 e or more.", "A Bader charge is not an oxidation state: in a salt it's usually smaller, and in an alloy it also counts how the atoms share the space.", "Our own script averages the atoms' charges, and gives any maximum of the density on a bond between two like atoms of a non-metal or metalloid to those atoms.", "The values leave out spin–orbit coupling.", "The remaining notes are on the crystal's structure and ground state.", "In our tests on five chlorides and bromides, the gap in r²SCAN with a U was up to 1.5 eV too narrow. We have tested no fluoride, whose gap may be several eV too narrow.", "r²SCAN+U can choose the wrong magnetic order, or give one to a crystal that really has none.", "Where Cu is beyond divalent, the gap and the moments can be false: r²SCAN with a U gave both to LaCuO₃, whose films are paramagnetic metals (Wang et al., arXiv:2504.07369, 2025).", "With a U, an order of the d orbitals can distort a crystal far more than it really does."], "structure": {"cell": {"a": 10.216, "b": 6.073, "c": 7.368, "beta": 92.49}, "sites": [["Tl", "2a", 0, 0, 0], ["Tl", "4c", 0.1675, 0.4718, 0.6831], ["Ca", "2b", 0, 0.9686, 0.5], ["Cu", "4c", 0.1603, 0.4876, 0.1645], ["F", "2a", 0, 0.5035, 0], ["F", "4c", 0.0746, 0.2286, 0.3237], ["F", "4c", 0.0872, 0.7121, 0.3138], ["F", "4c", 0.1814, 0.9884, 0.6802], ["F", "4c", 0.2363, 0.2803, 0.0068]], "relaxed_in": "r²SCAN+U (U = 3 eV on Cu)", "starting_structure": "a calculated one from the Alexandria database"}, "values": {"mean_charges_e": {"Tl": 0.88, "Ca": 1.67, "Cu": 1.44, "F": -0.8}, "charges_of_unlike_sites_e": {"F1": -0.77, "F2": -0.83, "F3": -0.8, "F4": -0.8, "F5": -0.78}, "mean_basin_volumes_Å3": {"Tl": 26.0, "Ca": 11.2, "Cu": 8.9, "F": 13.5}}, "ground_state": {"method": "r²SCAN+U", "program": "our DFT code", "energy_above_hull_meV_per_atom": 22, "magnetic_order": "antiferromagnetic"}, "notes_on_the_results": {"notes": ["The remaining notes are on the crystal's structure and ground state.", "The crystal's relaxation began in space group P-3m1 with 15 atoms in the primitive cell, and didn't keep that symmetry."]}, "run_times": {"this_property": ["Our DFT code, r²SCAN+U single point with Bader charges (30 atoms, 90 k-points, spin-polarised): 2.4 min on 16 vCPUs (Intel Xeon)."]}}